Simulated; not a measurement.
{"formula": "Au13Ga2", "space_group": "P-1", "property": "plasma frequency and Fermi velocity", "method": {"name": "r²SCAN", "program": "The DFT code and BoltzTraP2 26.3.1", "known_error": "In our tests on 28 metals, its plasma frequencies missed the measured ones by 13% in the median and were mostly too high, most of all in the magnets Fe and FeSn, at 1.7 and 2.6 times the measured."}, "notes": ["BoltzTraP2 interpolated the bands from 8776 irreducible k-points. The sums over the Fermi surface are at 300 K, without spin–orbit coupling. The plasma frequency is Drude's, unscreened. All electrons are taken to have one mean free path λ, which isn't calculated. Correlations that make electrons heavier are left out."], "values": {"plasma_frequency_eV": 5.3, "rms_fermi_velocity_1e5_m_per_s": 8.17, "resistivity_times_mean_free_path_1e-16_ohm_m2": 15.1, "lowest_plasma_frequency_eV": 4.65, "highest_plasma_frequency_eV": 5.69, "resistivity_times_mean_free_path_along_best_axis_1e-16_ohm_m2": 13.4, "resistivity_times_mean_free_path_along_worst_axis_1e-16_ohm_m2": 18.8}, "structure": {"cell": {"a": 6.786, "b": 7.083, "c": 7.16, "alpha": 64.04, "beta": 62.97, "gamma": 68.27}, "sites": [["Au", "1a", 0, 0, 0], ["Au", "2i", 0.1094, 0.1342, 0.5101], ["Au", "2i", 0.1496, 0.5718, 0.2306], ["Au", "2i", 0.1816, 0.3158, 0.0013], ["Au", "2i", 0.3493, 0.3618, 0.5508], ["Au", "2i", 0.3538, 0.8779, 0.2079], ["Au", "2i", 0.4561, 0.7963, 0.814], ["Ga", "2i", 0.2188, 0.7053, 0.6811]], "relaxed_in": "r²SCAN", "starting_structure": "a calculated one from the Alexandria database"}, "ground_state": {"method": "r²SCAN", "program": "dft", "energy_above_hull_meV_per_atom": 34, "magnetic_order": "none"}, "notes_on_the_results": {"notes": ["The plasma frequency is 5.69 eV at 19° from a, 5.48 at 16° from [1−1−1] and 4.65 at 19° from [01−1], with a root mean square of 5.30. On their own k-mesh, these sums have 0.29 states per eV and atom at the Fermi level.", "The resistivity times λ is 13.4 × 10⁻¹⁶ Ω m² at 16° from [110], 14.1 at 18° from [1−1−1] and 18.8 at 20° from [01−1], with a harmonic mean of 15.1."]}, "run_times": {"this_property": ["r²SCAN single point with band energies, 26 runs (15 atoms, 180 k-points): from 39 s to 2.4 min (both of those: bands at 675 k-points) on 16 vCPUs, summing to 34 min.", "BoltzTraP2, band interpolation and Boltzmann transport, 4 runs (15 atoms): from 7 s (7 bands, 148 irreducible k-points) to 53 s (8 bands, 3,062 irreducible k-points) on 4 vCPUs (Intel Xeon), summing to 85 s.", "BoltzTraP2, band interpolation and Boltzmann transport (15 atoms, 8 bands, 8,776 irreducible k-points): 2.9 min on 32 vCPUs (AMD EPYC).", "Together these used 11 vCPU-hours."]}}